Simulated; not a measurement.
{"formula": "KLiSe", "space_group": "P4/nmm", "property": "vacancy", "of": {"defect": "Se vacancy", "charge": 0}, "method": {"name": "r²SCAN supercell, relaxed in a fixed cell", "program": "dft", "known_error": "In 25 pure metals the vacancy's energy was 0.3 eV from the measured one on average and up to 1.1 eV off, and five vacancies other than O's in compounds with a gap were 0.2 to 1.1 eV too low; no alloy or metallic compound was checked, and of magnetic compounds only two oxides, whose O vacancies were 0.3 and 0.9 eV too high."}, "notes": ["It is in a supercell of 60 atoms that repeats every 12.4 Å.", "In the compound the chemical potential of Se is at most its element's, and wherever it is lower, the vacancy costs less by as much.", "Only the neutral defect was calculated, though in a crystal with a gap a charged one may cost less.", "The remaining notes are on the crystal's structure and ground state.", "The gap in r²SCAN is typically 20 to 30% too narrow, by our tests."], "caution": "The crystal's structure or ground state is in some doubt; see the notes after the results.", "values": {"formation_energy_with_its_atom_put_in_its_element_eV": 5.07, "the_same_with_no_atom_moved_eV": 5.09, "element_as": "trigonal Se (space group P3_121)", "change_of_net_moment_muB": 0.0}, "structure": {"origin_choice": 2, "cell": {"a": 4.498, "c": 7.227}, "sites": [["K", "2c", 0.25, 0.25, 0.3387], ["Li", "2a", 0.75, 0.25, 0], ["Se", "2c", 0.25, 0.25, 0.8076]], "relaxed_in": "r²SCAN", "starting_structure": "a measured one from the Crystallography Open Database"}, "ground_state": {"method": "r²SCAN", "program": "dft", "energy_above_hull_meV_per_atom": 0, "magnetic_order": "none"}, "notes_on_the_results": {"notes": ["Relaxing moves the nearest atoms: 4 Li by 0.03 Å outwards.", "The crystal's gap in r²SCAN is 3.22 eV, and the vacancy leaves 2.0 electrons in it, about 2.2 eV above the valence band.", "A learned potential (PET-OMat) gave DFT its first guess, and found no other low minimum by pushing the atoms around this vacancy.", "The remaining notes are on the crystal's structure and ground state.", "Learned potentials relaxed some other structures of this formula and put them higher, and DFT didn't calculate them, so one may still be lower."]}, "run_times": {"this_property": ["The learned potential PET-OMat, relaxations of a supercell with a vacancy (59 atoms, 1 defect position): 36 s on 16 vCPUs (AMD EPYC).", "r²SCAN relaxation in a fixed cell, 2 runs (4 k-points): 16 s (60 atoms, 4 steps) and 19 s (59 atoms, 5 steps) on 16 vCPUs (AMD EPYC).", "r²SCAN single point, 3 runs (59 atoms): from 21 s (16 k-points) to 30 s (4 k-points, spin-polarised) on 16 vCPUs (AMD EPYC), summing to 76 s.", "r²SCAN single point, 3 runs: from 2 s (6 atoms, 40 k-points) to 40 s (59 atoms, 4 k-points) on 4 vCPUs (AMD EPYC), summing to 46 s.", "Together these used 42 vCPU-minutes.", "Its runs, timed or not, include those on the perfect crystal, but not any shared ones behind its element's energy."]}}